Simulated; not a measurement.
{"formula": "MgFePdPt", "space_group": "F-43m", "property": "band gap", "method": {"name": "HSE06, without phonons or spin–orbit coupling", "program": "dft", "known_error": "In our tests HSE06 closed several narrow gaps, of up to 0.3 eV, and an optical one of 0.75 eV. A zero can also be false where the real crystal has a lower symmetry."}, "notes": ["The remaining notes are on the crystal's structure and ground state.", "r²SCAN puts the magnetic metals Cr, Fe and Co too low in energy beside many of their compounds, so one that has been made can seem unstable, most of all where that element is among its competing phases.", "r²SCAN can give a metal moments that are too large, or that the real one lacks, and can choose the wrong order."], "caution": "The crystal's structure or ground state is in some doubt; see the notes after the results.", "values": {"band_gap_eV": 0.0}, "structure": {"cell": {"a": 6.178}, "sites": [["Mg", "4a", 0, 0, 0], ["Fe", "4b", 0.5, 0.5, 0.5], ["Pd", "4c", 0.25, 0.25, 0.25], ["Pt", "4d", 0.75, 0.75, 0.75]], "relaxed_in": "r²SCAN", "starting_structure": "a calculated one from the Alexandria database"}, "ground_state": {"method": "r²SCAN", "program": "dft", "energy_above_hull_meV_per_atom": 72, "band_gap_eV": 0.0, "band_gap_with_spin_orbit_eV": 0.0, "magnetic_order": "ferromagnetic", "kind_of_order_is_decided_in_this_method": false}, "notes_on_the_results": {"notes": ["Neither spin has a gap at the Fermi level in HSE06.", "The remaining notes are on the crystal's structure and ground state.", "The magnetic order is undecided, since the lowest states are too close to rank with confidence."]}, "run_times": {"this_property": ["HSE06 single point with band energies (4 atoms, 6×6×6 k-mesh, bands at 7 k-points, spin-polarised): 48 s on 16 vCPUs (AMD EPYC).", "HSE06 single point (4 atoms, 6×6×6 k-mesh, spin-polarised): 12 s on 16 vCPUs (AMD EPYC).", "Together these used 16 vCPU-minutes."]}}